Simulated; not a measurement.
{"material": "5 layers of BN, stacked as Ab Bc Cb Bc Cb", "series": ["5 layers of BN: the stacking changes"], "method": "Plane-wave PAW DFT in VASP, with static nuclei and a dipole correction, for a free-standing stack. It's relaxed in r²SCAN+rVV10 at 550 eV and 15×15 k-points, and again in each of rev-vdW-DF2, optB86b-vdW and LDA, on that method's own lattice. The lattice is the lone layer's. HSE06-D3(BJ) gives single points on the r²SCAN+rVV10 structures, at 450 eV and 12×12 k-points. Levels are generalised Kohn–Sham ones, on the mesh and the lines of symmetry, or for HSE06 on its mesh and at the main method's edges and valleys. Spin–orbit coupling is left out unless it's named, and starts with spin were tried in r²SCAN+rVV10. Each layer's type of structure is assumed, and it may never have been made in that form. The stacking is chosen, and keeps its threefold symmetry. It needn't be the lowest. The FFT grids are set by hand, so that compared runs share them, and VASP warns wherever one is under its accurate size.", "definitions": "A stacking's letters are its planes' sites from the bottom, with capitals for the anions and a space between layers. Two layers are parallel if the sites run the same way from the first plane of each to its second. The binding energy is against the layers alone on the same lattice, per area of one interface, and a spacing is between the facing planes of atoms. The potential's step is the electrostatic potential in the vacuum above less that below, and so is positive where the dipole points up. An electron's vacuum level is that much higher below than above. The polarisation is the dipole per area, which is ε₀ times the step. The moved electrons are those that cross the middle of a gap as the layers are put together.", "known_errors": ["Against measurements, r²SCAN+rVV10's mean absolute error, as a share of their mean, is 16% for the steps of BN's and four dichalcogenides' parallel stacks of 2 to 6 layers (chiefly Wang et al., arXiv:2108.07659, and Cao et al., arXiv:2407.20303; 14 values, mostly too low; 18% in changes between like cases, with 13 of 16 the right way; mark met); 0.3% for hexagonal layers' lattice constants, against their bulk crystals' (11 values, mostly too high; 2.2% in changes between like cases, with 53 of 53 the right way; mark met); 1.6% for the distances between layers' middles, against their bulk crystals' (13 values, mostly too high; 3.4% in changes between like cases, with 67 of 67 the right way; mark met). The marks are our own, and were set beforehand.", "r²SCAN+rVV10's steps are 10% off measured ones in bilayers and 20% in thicker stacks, for BN and dichalcogenides. It puts MoS₂'s above those of WS₂, MoSe₂ and WSe₂, where the one study of all four puts it lowest.", "The LDA has no long-range dispersion. Its binding energies in an early sample of bilayers differ from r²SCAN+rVV10's by 34% (144 cases, mostly below, and 50% at worst).", "Band edges and gaps weren't checked against measurements. These methods' gaps, HSE06's included, are usually under a free layer's quasiparticle gap."], "layers": [{"layer": "BN", "structure": "a flat honeycomb", "r²SCAN+rVV10": {"own_lattice_constant_A": 2.498, "strain_percent": 0.0, "size_of_its_own_step_V": 0.0}}], "each_layer_against_the_one_below": ["parallel", "antiparallel", "antiparallel", "antiparallel"], "lattice_constant_A": {"r²SCAN+rVV10": 2.498, "rev-vdW-DF2": 2.509, "optB86b-vdW": 2.51, "LDA": 2.489}, "binding_energy_meV_per_A2": {"r²SCAN+rVV10": 21.4, "LDA": 10.1}, "spacings_from_the_bottom_A": {"r²SCAN+rVV10": [3.278, 3.272, 3.269, 3.285], "rev-vdW-DF2": [3.273, 3.275, 3.271, 3.284], "optB86b-vdW": [3.259, 3.263, 3.259, 3.27], "LDA": [3.228, 3.253, 3.247, 3.247]}, "potential's_step_mV": {"r²SCAN+rVV10": 120.2, "rev-vdW-DF2": 138.3, "optB86b-vdW": 143.4, "LDA": 150.1, "HSE06-D3(BJ)": 113.8}, "methods_agree_on_its_sign": "yes", "polarisation_pC_per_m": {"r²SCAN+rVV10": 1.064, "rev-vdW-DF2": 1.225, "optB86b-vdW": 1.27, "LDA": 1.329, "HSE06-D3(BJ)": 1.008}, "rise_of_the_mean_potential_at_the_atoms_from_each_layer_to_the_next_mV": {"r²SCAN+rVV10": [142.5, 5.7, -1.9, -26.2], "rev-vdW-DF2": [161.0, 6.1, -1.4, -28.6], "rev-vdW-DF2 with spin–orbit coupling": [161.0, 6.1, -1.4, -28.6], "optB86b-vdW": [161.1, 6.0, -1.0, -23.9], "LDA": [161.2, 4.5, 0.1, -17.1], "HSE06": [132.4, 4.2, -0.9, -21.8]}, "electrons_moved_up_across_each_gap_1e12_per_cm2": {"r²SCAN+rVV10": [-3.29, -0.02, 0.0, 0.17]}, "gap_eV": {"r²SCAN+rVV10": 4.727, "rev-vdW-DF2": 4.08, "rev-vdW-DF2 with spin–orbit coupling": 4.08, "optB86b-vdW": 4.092, "LDA": 3.942, "HSE06": 5.462}, "valence_and_conduction_edges_against_the_vacuum_above_eV": {"r²SCAN+rVV10": [-5.973, -1.246], "rev-vdW-DF2": [-5.9, -1.82], "rev-vdW-DF2 with spin–orbit coupling": [-5.9, -1.82], "optB86b-vdW": [-5.864, -1.772], "LDA": [-5.986, -2.045], "HSE06": [-6.51, -1.048]}, "their_places": {"r²SCAN+rVV10": ["K, with 100%, 0%, 0%, 0% and 0% on the layers from the bottom", "M, with 6%, 24%, 40%, 25% and 5% on the layers from the bottom"], "rev-vdW-DF2 with spin–orbit coupling": ["K, with 100%, 0%, 0%, 0% and 0% on the layers from the bottom", "M, with 5%, 22%, 40%, 26% and 6% on the layers from the bottom"], "HSE06": ["K, with 100%, 0%, 0%, 0% and 0% on the layers from the bottom", "M, with 6%, 23%, 39%, 25% and 6% on the layers from the bottom"]}, "r²SCAN+rVV10_structure": {"cell_A": [[2.1632, -1.2489, 0.0], [2.1632, 1.2489, 0.0], [0.0, 0.0, 27.0]], "fractional_positions": {"N": "0.0000 0.0000 0.2574; 0.3333 0.3333 0.3788; 0.6667 0.6667 0.5000; 0.3333 0.3333 0.6211; 0.6667 0.6667 0.7428", "B": "0.3333 0.3333 0.2574; 0.6667 0.6667 0.3788; 0.3333 0.3333 0.5000; 0.6667 0.6667 0.6211; 0.3333 0.3333 0.7427"}}, "run_times": ["r²SCAN+rVV10 relaxation in VASP, 3 runs (2 atoms): 38 to 86 s each on 8 vCPUs (AMD EPYC).", "r²SCAN+rVV10 relaxation in VASP (10 atoms): 1,110 s on 16 vCPUs (Intel Xeon).", "r²SCAN+rVV10 single point and bands in VASP (10 atoms): 140 s on 32 vCPUs (AMD EPYC).", "rev-vdW-DF2 relaxation in VASP, 3 runs (2 to 10 atoms): 40 to 400 s each on 8 vCPUs (AMD EPYC).", "rev-vdW-DF2 single point and bands in VASP (10 atoms): 134 s on 16 vCPUs (AMD EPYC).", "rev-vdW-DF2 single point and bands with spin–orbit coupling in VASP (10 atoms): 560 s on 32 vCPUs (Intel Xeon).", "optB86b-vdW relaxation in VASP, 3 runs (2 to 10 atoms): 53 to 493 s each on 8 vCPUs (AMD EPYC).", "optB86b-vdW single point and bands in VASP (10 atoms): 101 s on 16 vCPUs (AMD EPYC).", "LDA relaxation in VASP, 3 runs (2 to 10 atoms): 17 to 296 s each on 8 vCPUs (AMD EPYC).", "LDA single point and bands in VASP (10 atoms): 113 s on 16 vCPUs (Intel Xeon).", "r²SCAN+rVV10 single points with spin in VASP (10 atoms): 438 s on 16 vCPUs (AMD EPYC).", "r²SCAN+rVV10 single points of the layers, together and alone, in VASP (10 atoms): 434 s on 16 vCPUs (AMD EPYC).", "HSE06-D3(BJ) single point in VASP (10 atoms): 413 s on 32 vCPUs (Intel Xeon)."]}